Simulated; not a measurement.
{"formula": "Ca2YAgTe4", "space_group": "P2/m", "property": "spin–orbit splittings at the band edges", "method": {"name": "r²SCAN with spin–orbit coupling", "program": "dft", "known_error": "In our tests on 11 semiconductors with no atom heavier than tellurium, r²SCAN's split-off energies were typically 5% under the measured ones (in Carrier and Wei, arXiv:cond-mat/0403409), while its gaps are usually too narrow, and its spin splittings have had only one test against measurement (Sakano et al., arXiv:1205.3005)."}, "notes": ["The bands, and so the gap, were made self-consistent with spin–orbit coupling, with no atom moved.", "The crystal has an inversion, which with time reversal keeps every level twofold, so no band's spins are split.", "Coordinates of k are in the reciprocal axes of the conventional cell.", "The remaining notes are on the crystal's structure and ground state.", "r²SCAN+rVV10 puts Cu's and Ag's filled d levels too high, so such a compound's gap is typically 0.6 to 1.1 eV too narrow, and can close."], "structure": {"cell": {"a": 7.625, "b": 4.421, "c": 7.646, "beta": 109.69}, "sites": [["Ag", "1a", 0, 0, 0], ["Ca", "1e", 0.5, 0.5, 0], ["Ca", "1g", 0.5, 0, 0.5], ["Y", "1f", 0, 0.5, 0.5], ["Te", "2m", 0.2437, 0, 0.7455], ["Te", "2n", 0.2371, 0.5, 0.2452]], "relaxed_in": "r²SCAN+rVV10", "starting_structure": "a calculated one from the Alexandria database"}, "values": {"r²SCAN_gap_without_the_coupling_eV": 0.74, "r²SCAN_gap_with_the_coupling_eV": 0.67, "valence_top_at": "zone-boundary point k = (0, 0, 0.5)", "conduction_bottom_at": "Γ", "valence_spin_splitting_meV": 0, "valence_spin_splitting_coefficient_α_eV_Å": 0, "conduction_spin_splitting_meV": 0, "conduction_spin_splitting_coefficient_α_eV_Å": 0}, "ground_state": {"method": "r²SCAN+rVV10", "program": "dft", "energy_above_hull_meV_per_atom": 62, "magnetic_order": "none"}, "notes_on_the_results": {"notes": ["Without the coupling, neither edge is a threefold level that lies clear of the other bands, so no split-off energy is given."]}, "run_times": {"this_property": ["r²SCAN single point, 2 runs (8 atoms): 7 s (36 k-points) and 13 s (144 k-points) on 4 vCPUs (AMD EPYC).", "r²SCAN single point with band energies (8 atoms, 96 k-points, bands at 135 k-points): 16 s on 16 vCPUs (AMD EPYC).", "r²SCAN single point with band energies, 2 runs (8 atoms, 96 k-points): 13 s (bands at 11 k-points) and 14 s (bands at 27 k-points) on 4 vCPUs (AMD EPYC).", "r²SCAN+SOC single point with band energies (8 atoms, 54 k-points, with a search for the band edges over many further k-points): 15 s on 16 vCPUs (AMD EPYC).", "Together these used 11 vCPU-minutes."]}}